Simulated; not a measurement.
{"formula": "MnFe3V2(PO4)6", "space_group": "P1", "property": "orbital make-up of the electronic states", "method": {"name": "r²SCAN+U (U = 1.7 eV on Mn, 2.5 eV on Fe and 1 eV on V), with Löwdin's projections of the states", "program": "our DFT code", "known_error": "In our tests on eleven compounds of Cr to Ni, VASP's U, which acts on other orbitals than our DFT code's, gave the d states 1 to 9 points more of the valence edge, in one made the lowest empty state another band's, and moved the d states' centre up by up to 0.4 eV and the anion's p down by up to 0.6 in the five where those were compared, while another choice of orbitals often changes a share by 10 to 60% of itself."}, "notes": ["Our DFT code projects the states on free atoms' orbitals, made orthogonal by Löwdin's method, and our own script averages over energy, so counts and shares are approximate.", "A shell's centre is the mean energy of the middle 80% of its filled states, over all its element's atoms, and its marks are the means around their 10% and 90% points. Its count includes its share of the bonds, so a formally empty shell has one too.", "What a shell has below the lowest energy that is counted, as in the 2s bands of N, O and F, is left out, so its count can be short.", "Energies are from the valence-band top, and states are counted down to −12 eV. A shell may have gaps between its marks, so its centre is a mean and needn't be a level. Weight in a distant band can pull a mark far out, and the centre too.", "The U lowers the filled states of the shell that it acts on and raises the empty ones, so these figures depend on its size.", "The shares of the highest filled and the lowest empty state are means over any states that are degenerate with them. Those within 0.3 eV can differ, since a flatter band nearby can outweigh that state.", "The rest of the states lies in shells that aren't named, such as most elements' outer s, or in no orbital, as between the atoms. Most metals' empty p shells aren't projected on, so their neighbours' counts and shares take in part of that weight.", "The remaining notes are on the crystal's structure and ground state.", "In our tests on oxides, the gap in r²SCAN with a U missed measured ones by 0.5 eV on average, and was about as often too wide as too narrow.", "r²SCAN+U can choose the wrong magnetic order, or give one to a crystal that really has none.", "With a U, an order of the d orbitals can distort a crystal far more than it really does."], "caution": "The crystal's structure or ground state is in some doubt; see the notes after the results.", "structure": {"cell": {"a": 8.224, "b": 8.346, "c": 8.454, "alpha": 61.13, "beta": 62.06, "gamma": 62.22}, "sites": [["Mn", "1a", 0, 0, 0], ["Fe", "1a", 0.2168, 0.206, 0.2048], ["Fe", "1a", 0.5085, 0.4968, 0.5016], ["Fe", "1a", 0.7171, 0.7073, 0.7038], ["V", "1a", 0.3616, 0.3531, 0.3539], ["V", "1a", 0.8625, 0.8513, 0.851], ["P", "1a", 0.1122, 0.3993, 0.8061], ["P", "1a", 0.3145, 0.898, 0.5992], ["P", "1a", 0.4053, 0.8077, 0.1022], ["P", "1a", 0.6126, 0.305, 0.9039], ["P", "1a", 0.81, 0.1028, 0.4036], ["P", "1a", 0.9121, 0.6046, 0.3052], ["O", "1a", 0.0401, 0.2402, 0.8499], ["O", "1a", 0.1082, 0.9076, 0.7459], ["O", "1a", 0.1171, 0.4514, 0.2883], ["O", "1a", 0.1863, 0.3574, 0.9596], ["O", "1a", 0.2492, 0.8532, 0.026], ["O", "1a", 0.2647, 0.4168, 0.605], ["O", "1a", 0.3027, 0.1032, 0.4466], ["O", "1a", 0.3628, 0.9603, 0.1757], ["O", "1a", 0.3674, 0.7456, 0.5206], ["O", "1a", 0.4175, 0.6034, 0.2571], ["O", "1a", 0.4579, 0.2876, 0.1033], ["O", "1a", 0.4646, 0.8539, 0.6819], ["O", "1a", 0.5437, 0.347, 0.7466], ["O", "1a", 0.6044, 0.2584, 0.4222], ["O", "1a", 0.6109, 0.7936, 0.9504], ["O", "1a", 0.6867, 0.4603, 0.8627], ["O", "1a", 0.7572, 0.5318, 0.3398], ["O", "1a", 0.7706, 0.1021, 0.9176], ["O", "1a", 0.7981, 0.9468, 0.6065], ["O", "1a", 0.8441, 0.0313, 0.2561], ["O", "1a", 0.8676, 0.6706, 0.4628], ["O", "1a", 0.9268, 0.7648, 0.1035], ["O", "1a", 0.956, 0.6013, 0.7918], ["O", "1a", 0.967, 0.1789, 0.3593]], "relaxed_in": "r²SCAN+U (U = 1.7 eV on Mn, 2.5 eV on Fe and 1 eV on V)", "starting_structure": "a calculated one from the Materials Project"}, "values": {"filled_shells": {"Mn 3d": {"electrons_per_atom": 4.9, "centre_eV": -3.59, "lower_mark_eV": -6.6, "upper_mark_eV": -0.7}, "Fe 3d": {"electrons_per_atom": 5.6, "centre_eV": -6.19, "lower_mark_eV": -8.3, "upper_mark_eV": -2.3}, "V 3d": {"electrons_per_atom": 3.0, "centre_eV": -2.11, "lower_mark_eV": -6.5, "upper_mark_eV": -0.3}, "P 3p": {"electrons_per_atom": 1.0, "centre_eV": -5.87, "lower_mark_eV": -7.7, "upper_mark_eV": -3.0}, "O 2p": {"electrons_per_atom": 5.1, "centre_eV": -3.66, "lower_mark_eV": -7.6, "upper_mark_eV": -1.1}}, "shares_within_0.3_eV_of_the_valence_band_top_percent": {"O 2p": 44, "V 3d": 28, "Mn 3d": 22, "Fe 3d": 1, "P 3p": 1, "the rest": 4}, "shares_within_0.3_eV_of_the_conduction_band_bottom_percent": {"V 3d": 56, "Mn 3d": 19, "O 2p": 16, "Fe 3d": 4, "P 3p": 1, "the rest": 4}, "shares_of_the_highest_filled_state_percent": {"O 2p": 53, "Mn 3d": 38, "V 3d": 1, "P 3p": 1, "Fe 3d": 1, "the rest": 5}, "shares_of_the_lowest_empty_state_percent": {"Mn 3d": 45, "O 2p": 20, "V 3d": 18, "Fe 3d": 9, "P 3p": 2, "the rest": 8}, "other_spins_edge_below_the_valence_band_top_eV": 0.26, "other_spins_edge_above_the_conduction_band_bottom_eV": 0.07, "top_and_bottom_have_opposite_spins": false}, "ground_state": {"method": "r²SCAN+U", "program": "our DFT code", "energy_above_hull_meV_per_atom": 54, "magnetic_order": "ferrimagnetic"}, "notes_on_the_results": {"notes": ["The remaining notes are on the crystal's structure and ground state.", "The crystal's relaxation began in space group R3 with 36 atoms in the primitive cell, and didn't keep that symmetry.", "The electrons with a U may settle in several states, and this is the lowest that a search found in this cell."]}, "run_times": {"this_property": ["Our DFT code, r²SCAN+U single point with density of states (36 atoms, 4×4×4 k-mesh, 8×8×8 k-mesh for the density of states, spin-polarised): 9.9 min on 16 vCPUs (AMD EPYC)."]}}